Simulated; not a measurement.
{"formula": "LaCuTeS", "space_group": "P2_1/c", "property": "point defect", "of": {"defect": "Cu vacancy"}, "method": {"name": "DD-RSH-CAM supercell at one k-point, with the atoms held where r²SCAN left them after a search in PBEsol, and corrected for its size", "program": "VASP 6.6.1, with our DFT code for the band gap and the permittivities, and pydefect 0.10.1 for the correction", "known_error": "This sort of defect wasn't checked systematically, but donors' levels deeper than 0.1 eV were 0.4 eV from measured ones on average, and anion vacancies' 0.2 eV."}, "notes": ["Charges from +1 to −1 were calculated, in a supercell of 48 atoms whose images lie 10.2 Å apart. There, at one mean-value k-point, away from Γ, VASP relaxed five defect structures with PBEsol, and then, with r²SCAN, the best at each charge that the defect held. A relaxation stops, often at its first step in the second functional, once it is predicted to gain under 4 meV more in the first or 8 meV in the second, and that gain is counted. One that runs out of steps may have up to 50 meV left. The size correction (after Kumagai and Oba) uses a static permittivity of 20 to 26 by axis.", "A shallow level's depth isn't the hybrid's own, since the model takes its mass and permittivity from the study in r²SCAN.", "The remaining notes are on the crystal's structure and ground state.", "r²SCAN puts Cu's and Ag's filled d levels too high, so such a compound's gap is typically 0.6 to 1.1 eV too narrow, and can close.", "With spin–orbit coupling a gap in r²SCAN is usually too narrow, so it needn't be nearer the real one than the gap without."], "caution": "Some of these results are doubtful; see the notes after them.", "structure": {"cell": {"a": 6.514, "b": 7.792, "c": 7.512, "beta": 94.69}, "sites": [["La", "4e", 0.1428, 0.0292, 0.2765], ["Cu", "4e", 0.4289, 0.6541, 0.4564], ["Te", "4e", 0.3805, 0.1088, 0.7228], ["S", "4e", 0.0948, 0.7277, 0.4999]], "relaxed_in": "r²SCAN", "starting_structure": "a measured one from the Crystallography Open Database"}, "values": {"host_band_gap_eV": 1.09, "stable_charges": [0, -1], "transition_levels": [{"charges": "0/-1", "above_valence_band_eV": 0.01, "below_conduction_band_eV": 1.08, "kind": "shallow acceptor"}]}, "ground_state": {"method": "r²SCAN", "program": "our DFT code", "energy_above_hull_meV_per_atom": 0, "magnetic_order": "none"}, "notes_on_the_results": {"notes": ["VASP then ran DD-RSH-CAM on two of the defect's structures and on the perfect cell, with the atoms held. Those are the states that were stable in r²SCAN or might become so, and the hybrid hasn't tested any other charge. The valence-band top is the perfect cell's highest level, moved by r²SCAN's step from its k-point to the true top, and the gap of 1.1 eV is DD-RSH-CAM's by our DFT code. These values leave out spin–orbit coupling, which narrows the ground state's gap by 0.14 eV. DD-RSH-CAM's share of exact exchange falls from 100% at short range to 9% at long range, which is the inverse of the crystal's electronic permittivity, and is half way between at 0.4 Å. In our tests DD-RSH-CAM gives Cu₂O its measured gap, but makes those of CuCl, CuBr and CuI 0.5 to 0.8 eV too wide.", "As the Fermi level rises through the gap, the defect's charge goes from 0 to −1. (0/−1) is shallow: no deeper state of its hole was found, and a hydrogen-like model with a calculated band mass of 0.53 free-electron masses binds it by roughly 0.015 eV. No positive state was found to be stable in the gap.", "Counting from the valence-band top, the study from r²SCAN's energies, in HSE06's gap of 1.1 eV, has (0/−1) shallow, about 0.015 eV from the valence-band top by a hydrogen-like model.", "At a charge of −1, its nearest S (at first 2.30 Å away) moves about 0.1 Å outwards, its nearest Cu (at first 2.64 Å away) moves about 0.05 Å outwards, and its 3 nearest Te (at first 2.64 to 2.70 Å away) move by under 0.05 Å on average.", "In DD-RSH-CAM some of the charge is in a band at a charge of 0, so that state is left out.", "Much of the conduction-band bottom lies on La, whose 4f levels r²SCAN misplaces, so the defect's levels are less sure than usual.", "These further numbers aren't settled. A state at a charge of 0 isn't counted, since some of the charge is in a band. If it is counted, then by DD-RSH-CAM's own states, at 0 and −1, (0/−1) lies 0.02 eV inside the valence band. The energy of so spread a hole depends on the cell. At its one k-point, the perfect crystal's highest filled level lies 0.26 eV below the valence-band top, and the hole gains up to 0.17 eV by exchange with itself."]}, "run_times": {"this_property": ["Our DFT code, r²SCAN DFPT permittivity and Born charges with their ground state (16 atoms, 112 k-points, further k-points of its own for the field's response): 11 s on one H100 GPU.", "Our DFT code, RPA@r²SCAN dielectric matrix at one q-point with its ground state (16 atoms, 2 k-points, 1,585 empty bands, 150 eV screening cutoff): 48 s on 16 vCPUs (AMD EPYC).", "Our DFT code, DD-RSH-CAM single point, 2 runs (16 atoms, 48 k-points): 3.3 to 3.6 min each on 32 vCPUs (AMD EPYC).", "Our DFT code, r²SCAN single point (16 atoms, 24 k-points): 17 s on 4 vCPUs (AMD EPYC).", "Our DFT code, HSE06 single point, 2 runs (16 atoms, 48 k-points): 2.9 min each on 32 vCPUs (AMD EPYC).", "Our DFT code, r²SCAN single point with band energies (16 atoms, 54 k-points, bands at 4 k-points): 23 s on 4 vCPUs (AMD EPYC).", "Our DFT code, r²SCAN DFPT Γ-point phonons, permittivity and Born charges with their ground state (16 atoms, 112 k-points, further k-points of its own for the field's response): 10 min on 16 vCPUs (AMD EPYC).", "pydefect, finite-size charge corrections, 5 runs: 2 to 4 s each on 4 vCPUs, summing to 14 s.", "Its runs, timed or not, include those on the perfect crystal, and the semilocal search for the defect's structures."]}}